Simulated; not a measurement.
{"formula": "Sr2Ag4Zn5", "space_group": "Fmmm", "property": "orbital make-up of the electronic states", "method": {"name": "r²SCAN, with Löwdin's projections of the states", "program": "our DFT code", "known_error": "In our tests on 61 crystals, our DFT code and VASP agreed within 0.05 eV on a centre and 1 point on a share nine times in ten, but another choice of orbitals often changes a share by 10 to 60% of itself, and typically moves a centre by 0.1 eV, or by 0.3 for an early metal's d and 0.7 for a metal's p."}, "notes": ["Our DFT code projects the states on free atoms' orbitals, made orthogonal by Löwdin's method, and our own script averages over energy, so counts and shares are approximate.", "A shell's centre is the mean energy of the middle 80% of its filled states, over all its element's atoms, and its marks are the means around their 10% and 90% points. Its count includes its share of the bonds, so a formally empty shell has one too.", "In our tests against measurement (in arXiv:1505.05245 and arXiv:2007.11150), r²SCAN put the d states of Zn and Cd 1.6 to 3.2 eV too high.", "Energies are from the Fermi level, and states are counted down to −12 eV, or −17 for Zn 3d. A shell may have gaps between its marks, so its centre is a mean and needn't be a level. Weight in a distant band can pull a mark far out, and the centre too.", "Densities of states are of both spins, and are converged to about 5%, except beside narrow peaks and in dips. Those at the Fermi level are averaged over about 0.1 eV, so beside a steep edge they take in its tail.", "The empty d shell of Sr is projected on for the shares, and not for the counts.", "The d shell of Sr is wide enough to take in part of the neighbours' states, so its weight at the Fermi level can be too high."], "caution": "Some of these results are doubtful; see the notes after them.", "structure": {"cell": {"a": 5.57, "b": 9.658, "c": 17.019}, "sites": [["Sr", "8i", 0, 0, 0.3608], ["Ag", "16m", 0, 0.1618, 0.1276], ["Zn", "4a", 0, 0, 0], ["Zn", "8e", 0.25, 0.25, 0], ["Zn", "8f", 0.25, 0.25, 0.25]], "relaxed_in": "r²SCAN", "starting_structure": "a calculated one from the Alexandria database"}, "values": {"filled_shells": {"Ag 4d": {"electrons_per_atom": 9.9, "centre_eV": -5.21, "lower_mark_eV": -6.2, "upper_mark_eV": -4.5}, "Zn 3d": {"electrons_per_atom": 10.0, "centre_eV": -7.53, "lower_mark_eV": -7.9, "upper_mark_eV": -7.0}}, "states_at_the_fermi_level_per_eV_per_atom": 0.49, "mean_states_per_eV_per_atom_in_ranges_from_the_fermi_level": {"−1.5 to 0 eV": 0.32, "−0.3 to 0 eV": 0.45, "0 to 0.3 eV": 0.47, "0 to 1.5 eV": 0.36}, "shares_at_the_fermi_level_percent": {"Sr 4d": 33, "Ag 4d": 3, "Zn 3d": 1, "the rest": 64}, "states_at_the_fermi_level_per_eV_per_atom_of_its_element": {"Sr 4d": 0.87, "Ag 4d": 0.039, "Zn 3d": 0.007}}, "ground_state": {"method": "r²SCAN", "program": "our DFT code", "energy_above_hull_meV_per_atom": 43, "magnetic_order": "none"}, "notes_on_the_results": {"notes": ["Within 1.5 eV of the Fermi level the density of states, per eV and atom and averaged over about 0.1 eV, is highest (0.51) at +0.10 eV. Within 1.5 eV of the Fermi level it is lowest (0.22) at −1.25 eV.", "The rest of the states lies in shells that aren't named, such as most elements' outer s, or in no orbital, as between the atoms. At the Fermi level it is so large that the named shells are a poor description. Most metals' empty p shells aren't projected on, so their neighbours' counts and shares take in part of that weight."]}, "run_times": {"this_property": ["Our DFT code, r²SCAN single point with density of states, 2 runs (11 atoms, 8×8×8 k-mesh, 14×14×14 k-mesh for the density of states): 43 to 57 s each on 16 vCPUs (AMD EPYC).", "Of these, the runs added for the analysis of the shells (methods run: r²SCAN) used 15 vCPU-minutes.", "Of these, the runs added for the analysis of the Fermi level (methods run: r²SCAN) used 11 vCPU-minutes.", "A calculation may also rest on runs that weren't added for it."]}}